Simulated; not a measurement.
{"title": "The binding of Al–O pairs in Ru", "host": {"structure": "hexagonal close-packed", "space_group": "P6_3/mmc (194)", "sites_in_the_supercell": 96, "its_shortest_side_Å": 10.8}, "method": "Plane-wave PAW DFT in VASP 6.6.1, at 0 K and with no zero-point energy, in one periodic supercell of the ideal crystal. The learned potential PET-MAD proposed starts, and r²SCAN relaxed them. PBEsol and RPBE are single points on those structures, scaled to each one's own volume, and might themselves prefer others. All three share r²SCAN's corrections for a denser k-mesh and for elastic images. Relaxations were at a fixed lattice, at 420 eV on a 3×3×2 shifted mesh. The pairs' began shaken, and any symmetry that they nearly ended with was then made exact. The guests' values are from final single points at 500 eV, on a 4×4×4 shifted mesh, with Gaussian smearing of 0.2 eV extrapolated to none. The denser mesh is 6×6×6 shifted, with r²SCAN's density held, so VASP warns of its stress and forces, which aren't used. The ratios of the host's axes are r²SCAN's in our DFT code, another code. The potential relaxed 42 placings of the pair, and r²SCAN 5 of those: the nearest few, and the potential's lowest. So a lower form, or a bound one further apart, can have been missed. Of the forms that the potential's lowest led to, 1 lay over 0.12 eV above r²SCAN's lowest at the relaxations' settings, and went no further. Sites are compared without the correction for images, with a replaced atom going to the bulk. No run with a guest had spin.", "definitions": "A binding energy is the total energy of the two lone guests' cells, less that of the pair's cell and the perfect one, so it's positive where they attract. It's corrected for each cell's elastic energy with its periodic images, by point dipoles in an anisotropic continuum, from r²SCAN's stresses and stiffness in all three methods. Each guest is on the site that r²SCAN found lowest for it alone, of those listed as tried, and may shift in a pair. Only the lowest place of each sort is given, and another, such as a second kind of void, can lie within 0.03 eV. The host lacks only the atoms that the guests replace. No further vacancy, antisite or third guest takes part, and nothing precipitates, though any of those may lie far lower. Spins are collinear, with no spin–orbit coupling. A relaxation volume is that by which the free crystal would swell, and a moment is that in the atom's own sphere. A guest's neighbours are the host's atoms up to 0.35 Å beyond its nearest. A lone guest's offset of under 0.1 Å from its site may only be left from a shaken start.", "lab_check": "Pairs of a substitutional and an interstitial guest missed our mark against measurements. For O with Ti, V and Ta in Nb, r²SCAN binds too weakly by 0.19, 0.14 and 0.24 eV (27, 25 and 80%), so its mean error is 37% of their mean binding, where the mark was 30%. The signs and the order are right. Those measurements (Lauf and Altstetter, Acta Metall. 27, 1979) rest on a model of trapping in alloys of a few per cent. No other host, and no interstitial but O, was checked.", "known_errors": "The cell's size is probably the largest error. Going from 108 to 256 atoms moved r²SCAN's binding energy of the closest pair by 0.004 eV (2%) for Al–Al in Cu and 0.005 (10%) for Cu–Cu in Al, but by 0.08 (48%) for Ti–O in Al, whose greatest fell by 0.06 (60%). So one of under about 0.1 eV may be the cell's, even where the methods agree. Relaxing at the coarser settings can leave 0.02 eV, which is 20% of a weak binding of 0.1 eV. In five cases, denser meshes moved r²SCAN's by up to 0.024 eV (at most 14% of a case's largest), and the other two methods', with the shared correction, by up to 0.04 (at most 42%). In two, a higher cutoff with harder datasets moved them by up to 0.008 eV (5%). Those tests moved a lone guest's relaxation volume by up to 1.3 Å³ (20%). A harder search with the same potential, from another seed, found no lower pair in 6 of 6 cases. All these tests were in Al or Cu, but for one of the self-consistent mesh in Mo. Halving the smearing moves a binding energy by 0.005 eV on average (5% of a weak one), and by up to 0.025. No second code has repeated these values.", "host's_volume_per_atom_Å³": {"r²SCAN": 13.56, "PBEsol": 13.33, "RPBE": 13.97}, "lone_guests_in_r²SCAN": {"Al": {"site": "in place of Ru", "neighbours_Å": "6 Ru at 2.67, 6 Ru at 2.73", "off_its_site_Å": 0.0, "Bader_charge": 2.0, "relaxation_volume_Å³": 0.6, "principal_elastic_dipoles_eV": [0.2, 0.2, 3.9]}, "O": {"site": "between the sites", "other_sites_tried_eV_above_it": {"off-centre in a vacancy of Ru": 0.26}, "neighbours_Å": "1 Ru at 1.88, 3 Ru at 1.91", "Bader_charge": -0.96, "relaxation_volume_Å³": 11.0, "principal_elastic_dipoles_eV": [19.2, 19.2, 32.4]}}, "pairs": [{"distance_Å": 1.72, "binding_energy_eV": {"r²SCAN": 1.227, "PBEsol": 1.206, "RPBE": 1.135}, "of_which_the_corrections_eV": {"for_images": -0.017, "to_the_densest_mesh": -0.041}, "r²SCAN": {"shared_neighbours": 0, "change_in_relaxation_volume_Å³": -2.1, "host's_largest_move_Å": 0.18, "Al": {"neighbours_Å": "3 Ru at 2.44, 6 Ru at 2.77", "off_its_site_Å": 0.39, "Bader_charge": 2.13}, "O": {"neighbours_Å": "3 Ru at 1.94", "Bader_charge": -1.18}}}, {"distance_Å": 1.75, "binding_energy_eV": {"r²SCAN": 0.892, "PBEsol": 0.845, "RPBE": 0.815}, "of_which_the_corrections_eV": {"for_images": -0.017, "to_the_densest_mesh": -0.044}, "r²SCAN": {"shared_neighbours": 0, "change_in_relaxation_volume_Å³": -1.8, "host's_largest_move_Å": 0.27, "Al": {"neighbours_Å": "2 Ru at 2.48, 2 Ru at 2.55, 2 Ru at 2.67, 2 Ru at 2.77", "off_its_site_Å": 0.35, "Bader_charge": 2.17}, "O": {"neighbours_Å": "1 Ru at 1.94, 2 Ru at 1.95", "Bader_charge": -1.19}}}, {"distance_Å": 2.9, "binding_energy_eV": {"r²SCAN": -0.123, "PBEsol": -0.1, "RPBE": -0.11}, "of_which_the_corrections_eV": {"for_images": 0.023, "to_the_densest_mesh": -0.046}, "r²SCAN": {"shared_neighbours": 3, "change_in_relaxation_volume_Å³": 0.1, "host's_largest_move_Å": 0.41, "Al": {"neighbours_Å": "3 Ru at 2.61, 3 Ru at 2.71, 6 Ru at 2.76", "off_its_site_Å": 0.08, "Bader_charge": 1.96}, "O": {"neighbours_Å": "1 Ru at 1.86, 3 Ru at 1.90", "Bader_charge": -0.96}}}, {"distance_Å": 3.15, "binding_energy_eV": {"r²SCAN": 0.043, "PBEsol": 0.055, "RPBE": 0.041}, "of_which_the_corrections_eV": {"for_images": 0.006, "to_the_densest_mesh": -0.029}, "r²SCAN": {"shared_neighbours": 2, "change_in_relaxation_volume_Å³": 0.0, "host's_largest_move_Å": 0.37, "Al": {"neighbours_Å": "1 Ru at 2.64, 1 Ru at 2.66, 1 Ru at 2.67, 1 Ru at 2.68, 1 Ru at 2.69, 1 Ru at 2.70, 2 Ru at 2.72, 1 Ru at 2.74, 1 Ru at 2.75, 2 Ru at 2.76", "off_its_site_Å": 0.04, "Bader_charge": 1.96}, "O": {"neighbours_Å": "1 Ru at 1.88, 1 Ru at 1.90, 2 Ru at 1.91", "Bader_charge": -0.96}}}], "greatest_binding_energy_of_these_eV": {"r²SCAN": 1.227, "PBEsol": 1.206, "RPBE": 1.135}, "the_methods'_agreement": {"the_closest_form": "attracts in r²SCAN, PBEsol and RPBE", "each_method's_lowest_form": "attracts in r²SCAN, PBEsol and RPBE", "methods_that_prefer_another_form_than_r²SCAN's_by_over_0.02_eV": "none"}, "pairing_constant": {"about": "The number of pairs over the product of the lone guests' numbers, all three counted per host atom, in a dilute solution at equilibrium. It's summed over the listed forms that bind, each by its number of orientations, and has no vibrational or magnetic entropy, so it's good only to an order of magnitude at best. It's less sure where a lone guest rattles on its site, as F does in Cu, whose 24 orientations could as well count as one. The guests may not move fast enough to reach it.", "log10_at_100_°C": {"r²SCAN": 16.6, "PBEsol": 16.3, "RPBE": 15.3}, "log10_at_400_°C": {"r²SCAN": 9.2, "PBEsol": 9.0, "RPBE": 8.5}}, "atoms_near_r²SCAN's_lowest_pair_Å": "Al 0.00 0.00 0.00; O 0.00 0.00 -1.72; Ru 1.49 -0.86 -2.61; Ru 0.00 1.72 -2.61; Ru -1.49 -0.86 -2.61; Ru 1.40 -0.81 1.83; Ru 0.00 1.62 1.83; Ru -1.40 -0.81 1.83; Ru -1.38 2.38 -0.37; Ru 1.37 -2.38 -0.37; Ru 2.75 0.00 -0.37; Ru 1.38 2.38 -0.37; Ru -2.75 0.00 -0.37; Ru -1.37 -2.38 -0.37; Ru 0.00 0.00 -4.68; Ru 2.71 1.57 -2.52; Ru -2.71 1.57 -2.52; Ru 0.00 -3.13 -2.52", "doubts": ["Some of these results are doubtful; see the notes after them."], "notes_on_the_results": {"doubts": ["At 3.15 Å, the correction to the densest mesh is over half the size of r²SCAN's binding energy, and a denser one could change it again. The methods share that correction, so their agreement doesn't test it."]}, "run_times": ["a reference's energy against its size, by r²SCAN in VASP (2 atoms): 155 s on 32 vCPUs (AMD EPYC).", "a reference's energy against its size, by PBEsol in VASP (2 atoms): 89 s on 32 vCPUs (AMD EPYC).", "a reference's energy against its size, by RPBE in VASP (2 atoms): 108 s on 32 vCPUs (AMD EPYC).", "a relaxation by r²SCAN at the quick settings, in VASP, 12 runs (96 to 97 atoms): 1,445 to 8,890 s each on 32 vCPUs (AMD EPYC, Intel Xeon).", "the strained host, for its stiffness, by r²SCAN in VASP, 6 runs (2 atoms): 556 to 1,048 s each on 32 vCPUs (AMD EPYC).", "tests of the perfect cell for a distortion and a moment, by r²SCAN in VASP (96 atoms): 9,716 s on 32 vCPUs (AMD EPYC).", "a single point by r²SCAN at the final settings, and on a denser mesh with its density held, in VASP, 8 runs (96 to 97 atoms): 3,997 to 24,993 s each on 32 vCPUs (AMD EPYC, Intel Xeon).", "a search with the learned potential PET-MAD, 6 runs: 31 to 158 s each on 8 vCPUs (AMD EPYC, Intel Xeon).", "a single point by PBEsol at the final settings, in VASP, 7 runs (96 to 97 atoms): 813 to 4,359 s each on 32 vCPUs (AMD EPYC, Intel Xeon).", "a single point by RPBE at the final settings, in VASP, 7 runs (96 to 97 atoms): 623 to 4,236 s each on 32 vCPUs (AMD EPYC, Intel Xeon)."]}